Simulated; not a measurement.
{"formula": "CaY2SnO6", "space_group": "R3", "property": "spin–orbit splittings at the band edges", "method": {"name": "r²SCAN with spin–orbit coupling", "program": "dft", "known_error": "In our tests on 11 semiconductors with no atom heavier than tellurium, r²SCAN's split-off energies were typically 5% under the measured ones (in Carrier and Wei, arXiv:cond-mat/0403409), while its gaps are usually too narrow, and its spin splittings have had only one test against measurement (Sakano et al., arXiv:1205.3005)."}, "notes": ["The bands, and so the gap, were made self-consistent with spin–orbit coupling, with no atom moved.", "Coordinates of k are in the reciprocal axes of the conventional cell.", "The remaining notes are on the crystal's structure and ground state.", "The gap in r²SCAN is typically 20 to 30% too narrow, by our tests."], "structure": {"cell": {"a": 5.678, "c": 14.918}, "sites": [["Ca", "3a", 0, 0, 0], ["Y", "3a", 0, 0, 0.2184], ["Y", "3a", 0, 0, 0.7219], ["Sn", "3a", 0, 0, 0.5111], ["O", "9b", 0.0051, 0.3704, 0.7792], ["O", "9b", 0.0553, 0.6689, 0.2723]], "relaxed_in": "r²SCAN", "starting_structure": "a calculated one from the Alexandria database"}, "values": {"r²SCAN_gap_without_the_coupling_eV": 4.26, "r²SCAN_gap_with_the_coupling_eV": 4.26, "valence_top_at": "zone-boundary point k = (0.5, 0, 0.5)", "conduction_bottom_at": "Γ", "valence_spin_splitting_meV": 0, "valence_spin_splitting_coefficient_α_eV_Å": "under 0.05", "conduction_spin_splitting_meV": 0, "conduction_spin_splitting_coefficient_α_eV_Å": "under 0.05"}, "ground_state": {"method": "r²SCAN", "program": "dft", "energy_above_hull_meV_per_atom": 58, "magnetic_order": "none"}, "notes_on_the_results": {"notes": ["Without the coupling, neither edge is a threefold level that lies clear of the other bands, so no split-off energy is given.", "Spins at the valence edge: the band's two branches lie within 1 meV of each other. Near the zone-boundary point k = (0.5, 0, 0.5) they have no splitting that is linear in k, or one with a coefficient under 0.05 eV Å. The fit gives about 0.037, which is too small to be resolved here.", "Spins at the conduction edge: the band's two branches lie within 1 meV of each other. Near Γ they have no splitting that is linear in k, or one with a coefficient under 0.05 eV Å. The fit gives about 0.006, which is too small to be resolved here."]}, "run_times": {"this_property": ["r²SCAN+SOC single point with band energies (10 atoms, 4×4×4 k-mesh, with a search for the band edges over many further k-points): 15 s on 16 vCPUs (AMD EPYC)."]}}